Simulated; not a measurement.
{"formula": "Ni3Ir", "space_group": "Pmm2", "property": "relaxed structure and formation energy", "method": {"name": "r²SCAN", "program": "dft", "known_error": "On magnetic metals in our tests, it missed measured formation enthalpies by 0.08 eV per atom and volumes by 2% on average. Its competing phases and elements may have used any of our builds. Put on one zero, their energies agreed within 0.13 meV per atom in nine of ten, but about one magnetic run in fifty ended in another state."}, "notes": ["A learned potential took the relaxation's first steps, and DFT finished it. No distortion of lower symmetry was looked for, except any that an order of spins or orbitals brings, so the crystal may be unstable against one.", "The values with spin–orbit coupling rest on a further run, with no atom moved and the spins started along c. All the others leave it out.", "The hull is built from a list of measured and predicted phases of these elements, in the same method. Most of those were relaxed by a learned potential and then loosely by DFT, which in a few left the potential's cell as it was.", "In our tests the cohesive energies of 22 transition metals missed by 0.4 eV per atom on average, and a compound carries its elements' errors in proportion.", "The states at the Fermi level are averaged over about 0.1 eV.", "A label such as Ni1 counts that element's sites, in the structure's order.", "The formation energy is relative to ferromagnetic fcc Ni and fcc Ir.", "r²SCAN can give a metal moments that are too large, or that the real one lacks, and can choose the wrong order."], "structure": {"cell": {"a": 2.587, "b": 4.138, "c": 4.363}, "sites": [["Ni", "1a", 0, 0, 0], ["Ni", "1b", 0, 0.5, 0.328], ["Ni", "1c", 0.5, 0, 0.4915], ["Ir", "1d", 0.5, 0.5, 0.8295]], "relaxed_in": "r²SCAN", "before_relaxation": {"source": "a calculated one from the Alexandria database", "space_group": "Pmm2", "cell": {"a": 2.61, "b": 4.172, "c": 4.413}, "sites": [["Ni", "1a", 0, 0, 0], ["Ni", "1b", 0, 0.5, 0.3307], ["Ni", "1c", 0.5, 0, 0.4927], ["Ir", "1d", 0.5, 0.5, 0.832]]}}, "values": {"formation_energy_eV_per_atom": 0.048, "energy_above_hull_meV_per_atom": 59, "cohesive_energy_eV_per_atom": 5.22, "band_gap_eV": 0.0, "states_at_fermi_level_per_eV_per_atom": 1.44, "unenhanced_sommerfeld_coefficient_mJ_per_K2_per_mol_of_atoms": 3.39, "density_g_per_cm3": 13.09, "volume_Å3_per_atom": 11.68, "magnetic_order": "ferromagnetic", "kind_of_order_is_decided_in_this_method": true, "net_moment_μB_per_formula_unit": 2.83, "formation_energy_with_spin_orbit_eV_per_atom": 0.039, "band_gap_with_spin_orbit_eV": 0.0, "states_at_fermi_level_with_spin_orbit_per_eV_per_atom": 1.44, "dimensions_of_bonding": 3, "is_polar": true, "nearest_neighbours_Å": {"Ni–Ni": 2.5, "Ni–Ir": 2.53}, "neighbours": {"Ni1": "8 Ni at 2.50 to 2.59 Å and 4 Ir at 2.55 Å [anticuboctahedron]", "Ni2": "8 Ni (2 at 2.52, 4 at 2.54 and 2 at 2.59 Å) and 4 Ir (2 at 2.53 and 2 at 2.54 Å) [anticuboctahedron]", "Ni3": "10 Ni at 2.50 to 2.59 Å and 2 Ir at 2.54 Å [anticuboctahedron]", "Ir": "10 Ni (2 at 2.53, 4 at 2.54 and 4 at 2.55 Å) and 2 Ir at 2.59 Å [anticuboctahedron]"}, "lowest_mixture_of_other_formulas": [{"formula": "NiIr", "space_group": "I4_1/amd", "share_of_atoms": 0.5, "formation_energy_eV_per_atom": -0.021, "structure_is_from": "Alexandria"}, {"formula": "Ni", "share_of_atoms": 0.5}], "energy_above_that_mixture_meV_per_atom": 59}, "notes_on_the_results": {"notes": ["Another structure of this formula, one from Alexandria in space group Pnma, lies 44 meV per atom below the crystal. That structure has a formation energy of 0.004 eV per atom and 11.7 Å³ per atom, and is listed with 16 atoms in its primitive cell. On its own mesh of k-points, that structure's gap is zero in r²SCAN."]}, "run_times": {"relaxation_and_ground_state": ["The learned potential PET-OMat, first guess at the structure, which DFT may not use (4 atoms): 12 s on 4 vCPUs (AMD EPYC).", "r²SCAN single point, 23 runs: from 16 s (4 atoms, 180 k-points, spin-polarised) to 2.9 min (8 atoms, 462 k-points, spin-polarised, light settings) on 4 vCPUs (Intel Xeon), summing to 18 min.", "r²SCAN single point, 21 runs (8 atoms, spin-polarised): from 8 s (490 k-points, light settings) to 33 s (504 k-points, light settings) on 16 vCPUs, summing to 5.1 min.", "r²SCAN relaxation, 5 runs (spin-polarised): from 10 s (4 atoms, 792 k-points, 6 steps) to 39 s (4 atoms, 4,356 k-points, 5 steps) on 16 vCPUs, summing to 1.9 min.", "r²SCAN single point with band energies (4 atoms, 4,356 k-points, bands at 714 k-points, spin-polarised): 18 s on 16 vCPUs (AMD EPYC).", "r²SCAN single point with density of states (4 atoms, 3,744 k-points, spin-polarised): 20 s on 16 vCPUs (AMD EPYC).", "r²SCAN+SOC single point with density of states (4 atoms, 3,744 k-points): 71 s on 16 vCPUs (AMD EPYC).", "Together these used 3.6 vCPU-hours."]}}